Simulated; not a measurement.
{"material": "amorphous Ta₅₁Ti₃₁Al₁₈ oxide", "family": "optical oxide films and glasses", "design": {"base": "Ta", "second": "Ti", "second_percent": 31, "third": "Al", "third_percent": 18, "fourth": null, "fourth_percent": 0}, "nominal_atomic_percent": {"Al": 5.69, "O": 68.4, "Ta": 16.11, "Ti": 9.79}, "method": "One cell of this glass, which learned potentials quenched from the melt and DFT then relaxed. One cell's values scatter about the glass's. Springs kept the hot anions from pairing. So fast a quench leaves more disorder than a real glass has, and the composition may really crystallise or unmix. VASP then calculated the cells in r²SCAN+rVV10 at one k-point, without spin. A cell counts as relaxed if no force is over 0.15 eV/Å. A learned potential proposes how the ions follow a strain or a field, and directions in which it slides are pinned. That can leave one cell's modulus a fifth too high. The moduli are Voigt's averages, an upper bound. Neighbours are counted within 1.32 times the cation's usual distance to its three nearest anions, and their means are over the cations. The mean bond length averages each kind of bond's median. The formation energy is from the elements' crystals and molecules, whose runs had their own cutoff and k-meshes, with no correction. The electrons' responses are plain r²SCAN's. The spectrum is of independent electrons on a finer mesh, with the empty bands raised by HSE06's shift. Tauc's line is fitted where α is 30,000 to 200,000 per cm, and no gap is given where it ends well below the cells' lowest transitions. The index is at 633 nm, from ε∞ in a finite field, with that spectrum's dispersion.", "check_against_measurements": {"summary": "Against measurements on dense films and bulk glasses of oxides and oxynitrides, this method's mean error, and its root-mean-square error in a change, were: density 1% low and 5% (45 cases); Young's modulus 18% low and 21% (29 cases); index 1% high and 3% (34 cases); dielectric constant κ 3% low and 37% (76 cases); Tauc gap 13% low and 23% (31 cases, and 1 with no value). Over amorphous materials of all sorts, they were 1% high and 2% for 50 bond lengths, and 1% high and 13% for 53 coordination numbers. No formation energy or thermal conductivity was compared.", "properties": {"density": {"bar": "met", "least_change_taken_as_resolved": "12%"}, "Young's modulus": {"bar": "missed, with an error in a change of 21% (23% among films), against a bar of 11% and 64% for predicting no change", "least_change_taken_as_resolved": "26%"}, "refractive index": {"bar": "missed, with an error in a change of 4.1% among films, against a bar of 3.5% and 19% for predicting no change", "least_change_taken_as_resolved": "7%"}, "dielectric constant κ": {"bar": "missed, with an error in a change of 37% (45% among films), against a bar of 15% and 90% for predicting no change", "least_change_taken_as_resolved": "57%"}, "Tauc gap": {"bar": "missed, with an error in a change of 23%, against a bar of 9% and 39% for predicting no change", "least_change_taken_as_resolved": "26%"}, "mean bond length": {"bar": "missed, with an error in a change of 2.7% among films, against a bar of 2% and 22% for predicting no change", "least_change_taken_as_resolved": "4%"}, "mean coordination number": {"bar": "missed, with an error in a change of 13% (15% among films), against a bar of 10% and 69% for predicting no change", "least_change_taken_as_resolved": "17%"}}}, "atoms_in_the_cell": {"Al": 5, "O": 70, "Ta": 17, "Ti": 10}, "density_g_per_cm3": 6.103, "youngs_modulus_gpa": 112.525, "mean_coordination": 5.469, "mean_bond_length_angstrom": 1.938, "formation_energy_ev_per_atom": -3.131, "static_dielectric_constant": 18.763, "refractive_index": 2.136, "tauc_gap_ev": 4.572, "bulk_modulus_gpa": 86.127, "shear_modulus_gpa": 43.878, "electronic_dielectric_constant": 4.363, "hse06_gap_between_levels_at_gamma_ev": 4.569, "failures": [], "structure_from_the_learned_potential": {"cubic_cell_side_angstrom": 10.937, "positions_angstrom": {"Al": [[9.943, 7.297, 9.663], [0.978, 5.05, 8.405], [2.06, 5.959, 6.133], [7.824, 6.747, 0.908], [4.58, 0.942, 6.76]], "O": [[7.473, 5.285, 1.793], [10.333, 4.75, 7.599], [10.206, 10.101, 3.032], [9.755, 10.759, 6.595], [7.438, 9.857, 2.041], [5.11, 0.417, 0.923], [2.064, 4.43, 0.796], [8.162, 4.329, 9.01], [1.749, 7.303, 1.949], [9.563, 2.416, 10.302], [2.72, 6.676, 10.449], [4.037, 2.885, 1.859], [1.159, 9.307, 6.435], [0.386, 6.034, 5.497], [7.234, 9.391, 7.315], [3.863, 10.717, 5.558], [7.272, 3.876, 5.313], [5.214, 5.052, 3.718], [0.534, 1.809, 7.374], [9.206, 8.295, 5.243], [5.698, 3.019, 10.922], [2.571, 1.095, 2.959], [0.752, 3.508, 9.316], [1.665, 9.058, 9.498], [6.204, 0.592, 5.933], [6.163, 7.276, 7.579], [4.818, 9.631, 2.923], [6.262, 7.614, 1.015], [2.147, 9.52, 3.868], [0.5, 1.357, 1.535], [6.744, 6.698, 4.569], [3.664, 4.228, 9.084], [10.76, 8.09, 0.108], [2.706, 2.273, 10.724], [7.624, 1.419, 1.142], [4.558, 7.898, 9.437], [3.836, 5.345, 5.881], [6.327, 9.599, 10.147], [8.518, 1.422, 4.761], [1.22, 3.554, 3.11], [3.649, 8.813, 7.496], [4.018, 8.702, 0.8], [8.281, 6.324, 6.794], [3.318, 1.949, 7.772], [7.226, 9.442, 4.547], [1.643, 9.918, 1.43], [5.869, 5.838, 9.984], [8.789, 7.609, 2.176], [0.473, 0.927, 4.651], [4.989, 10.922, 8.184], [5.242, 8.407, 5.422], [9.795, 10.667, 0.253], [8.889, 2.344, 7.319], [2.048, 4.301, 7.043], [5.759, 4.542, 7.614], [6.768, 3.06, 3.043], [4.846, 2.606, 5.981], [10.01, 8.28, 8.224], [1.817, 6.59, 7.816], [9.531, 2.886, 2.344], [9.051, 5.348, 4.039], [4.037, 7.24, 3.012], [8.331, 6.812, 10.13], [10.686, 5.369, 1.765], [1.004, 0.48, 9.724], [4.399, 5.37, 1.015], [10.295, 3.502, 5.172], [2.813, 7.361, 5.267], [5.777, 0.988, 3.508], [0.2, 5.957, 9.821]], "Ta": [[5.844, 1.984, 1.627], [4.678, 6.653, 4.604], [6.957, 5.683, 8.509], [1.094, 6.074, 0.677], [1.707, 1.945, 8.876], [6.802, 2.095, 4.87], [5.634, 9.227, 8.432], [9.481, 1.516, 0.908], [7.309, 7.965, 6.047], [0.567, 9.851, 10.875], [4.009, 3.861, 10.901], [10.152, 1.619, 5.92], [8.708, 9.07, 3.265], [5.804, 9.58, 1.103], [2.068, 2.49, 1.824], [4.014, 3.874, 7.16], [7.123, 4.932, 3.587]], "Ti": [[4.676, 6.911, 0.139], [10.304, 9.094, 6.664], [2.826, 9.132, 5.863], [2.734, 7.806, 8.901], [9.784, 5.262, 5.852], [2.937, 8.616, 2.371], [5.47, 10.277, 4.498], [9.582, 3.305, 8.611], [1.104, 10.928, 3.236], [10.394, 4.153, 3.187]]}}, "structure_relaxed_by_dft": {"cubic_cell_side_angstrom": 10.938, "positions_angstrom": {"Al": [[9.939, 7.291, 9.671], [0.982, 5.047, 8.388], [2.065, 5.94, 6.116], [7.812, 6.752, 0.917], [4.574, 0.938, 6.744]], "O": [[7.469, 5.286, 1.793], [10.32, 4.778, 7.614], [10.199, 10.127, 2.991], [9.787, 10.762, 6.645], [7.433, 9.851, 2.044], [5.112, 0.435, 0.904], [2.063, 4.43, 0.81], [8.118, 4.343, 9.034], [1.735, 7.304, 1.956], [9.61, 2.481, 10.391], [2.708, 6.666, 10.445], [4.052, 2.901, 1.87], [1.151, 9.252, 6.409], [0.386, 6.017, 5.478], [7.223, 9.386, 7.304], [3.842, 10.719, 5.548], [7.299, 3.881, 5.325], [5.202, 5.026, 3.728], [0.675, 1.743, 7.308], [9.2, 8.306, 5.243], [5.696, 3.037, 10.927], [2.591, 1.102, 2.98], [0.746, 3.494, 9.28], [1.666, 9.069, 9.474], [6.189, 0.556, 5.922], [6.125, 7.28, 7.566], [4.792, 9.64, 2.91], [6.251, 7.619, 1.006], [2.138, 9.519, 3.854], [0.529, 1.355, 1.554], [6.724, 6.692, 4.557], [3.619, 4.208, 9.071], [10.781, 8.078, 0.106], [2.716, 2.288, 10.738], [7.629, 1.433, 1.157], [4.538, 7.903, 9.437], [3.857, 5.37, 5.917], [6.321, 9.601, 10.15], [8.523, 1.426, 4.836], [1.235, 3.562, 3.135], [3.637, 8.797, 7.471], [4.003, 8.712, 0.782], [8.259, 6.334, 6.794], [3.374, 1.954, 7.764], [7.216, 9.426, 4.536], [1.664, 9.923, 1.407], [5.81, 5.817, 9.982], [8.795, 7.606, 2.165], [0.446, 0.921, 4.624], [4.971, 10.916, 8.17], [5.204, 8.411, 5.387], [9.805, 10.681, 0.227], [9.002, 2.336, 7.417], [2.039, 4.284, 7.015], [5.754, 4.543, 7.623], [6.769, 3.062, 3.064], [4.885, 2.604, 5.964], [10.01, 8.265, 8.229], [1.82, 6.576, 7.799], [9.554, 2.86, 2.407], [9.058, 5.348, 4.047], [4.064, 7.249, 2.96], [8.315, 6.818, 10.135], [10.675, 5.356, 1.761], [1.008, 0.505, 9.725], [4.385, 5.386, 1.045], [10.295, 3.498, 5.204], [2.786, 7.333, 5.21], [5.811, 0.97, 3.495], [0.184, 5.937, 9.816]], "Ta": [[5.846, 1.993, 1.63], [4.653, 6.644, 4.568], [6.928, 5.714, 8.513], [1.085, 6.082, 0.676], [1.751, 1.951, 8.876], [6.797, 2.095, 4.881], [5.625, 9.229, 8.435], [9.49, 1.505, 0.95], [7.292, 7.962, 6.031], [0.575, 9.859, 10.858], [4.01, 3.884, 10.906], [10.198, 1.62, 5.96], [8.723, 9.068, 3.262], [5.789, 9.589, 1.114], [2.088, 2.507, 1.838], [4.017, 3.866, 7.16], [7.127, 4.932, 3.598]], "Ti": [[4.648, 6.919, 0.153], [10.296, 9.086, 6.669], [2.821, 9.114, 5.825], [2.731, 7.808, 8.877], [9.779, 5.263, 5.861], [2.932, 8.624, 2.366], [5.469, 10.278, 4.498], [9.573, 3.372, 8.701], [1.112, 0.017, 3.215], [10.411, 4.161, 3.206]]}}, "run_times": ["melt and quench on the learned potential PET-MAD-S 1.6 (with VASP's single points, to correct its pressure), 6 runs (98 to 102 atoms): 5,347 to 9,923 s each on 4 vCPUs (AMD EPYC).", "r²SCAN+rVV10 relaxation in VASP, 6 runs (98 to 102 atoms): 455 to 3,209 s each on 16 vCPUs (AMD EPYC, Intel Xeon).", "r²SCAN response to a field in VASP, 4 runs (101 to 102 atoms): 1,358 to 3,248 s each on 16 vCPUs (AMD EPYC, Intel Xeon).", "r²SCAN+rVV10 force constants in VASP, 4 runs (101 to 102 atoms): 803 to 952 s each on 16 vCPUs (AMD EPYC).", "r²SCAN+rVV10 elastic constants in VASP, with no result: 2,055 s on 16 vCPUs (AMD EPYC).", "HSE06 levels in VASP, 4 runs (101 to 102 atoms): 212 to 368 s each on 16 vCPUs (AMD EPYC, Intel Xeon).", "r²SCAN optical spectrum in VASP, 4 runs (101 to 102 atoms): 615 to 943 s each on 16 vCPUs (AMD EPYC).", "r²SCAN+rVV10 elastic constants in VASP, 5 runs (98 to 102 atoms): 1,013 to 1,692 s each on 16 vCPUs (AMD EPYC, Intel Xeon)."]}